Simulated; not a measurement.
{"formula": "InSbSe", "space_group": "Pm", "property": "point defect", "of": {"defect": "O on Se's site", "site": ["Se", "1a", 0.5966, 0, 0.864]}, "method": {"name": "HSE06 supercell at one k-point, with the atoms held where r²SCAN+rVV10 left them after a search in PBEsol, and corrected for its size", "program": "VASP 6.6.1, with our DFT code for the band gap and the permittivities, and pydefect 0.10.1 for the correction", "known_error": "This sort of defect wasn't checked systematically, but donors' levels deeper than 0.1 eV were 0.3 eV from measured ones on average, and anion vacancies' 0.5 eV."}, "notes": ["Charges from +2 to −2 were calculated, in a supercell of 48 atoms whose images lie 11.8 Å apart. There, at one mean-value k-point, away from Γ, VASP relaxed 18 defect structures with PBEsol, and then, with r²SCAN+rVV10, the best at each charge that the defect held. A relaxation stops, often at its first step in the second functional, once it is predicted to gain under 4 meV more in the first or 8 meV in the second, and that gain is counted. One that runs out of steps may have up to 50 meV left. The size correction (after Kumagai and Oba) uses a static permittivity of 8.3 to 11.6 by axis. Of two sites it is on the one that is lowest at a charge of 0, by 0.09 eV in PBEsol. Its other charges were started only there, and on another site its levels may differ.", "An electron that might trap itself beside it wasn't sought. Only the nearest neighbours are listed, so longer bonds may be left out.", "The remaining notes are on the crystal's structure and ground state.", "Without spin–orbit coupling, a narrow gap in r²SCAN+rVV10 of a compound of Sb, Te, Hg or Tl can be too wide as well as too narrow."], "structure": {"cell": {"a": 6.799, "b": 4.072, "c": 7.56, "beta": 106.9}, "sites": [["In", "1a", 0, 0, 0], ["In", "1b", 0.4662, 0.5, 0.0224], ["Sb", "1a", 0.2002, 0, 0.3854], ["Sb", "1b", 0.4986, 0.5, 0.401], ["Se", "1a", 0.5966, 0, 0.864], ["Se", "1b", 0.0806, 0.5, 0.8069]], "relaxed_in": "r²SCAN+rVV10", "starting_structure": "a calculated one from the Alexandria database"}, "values": {"host_band_gap_eV": 1.36, "stable_charges": [0], "transition_levels": []}, "ground_state": {"method": "r²SCAN+rVV10", "program": "our DFT code", "energy_above_hull_meV_per_atom": 29, "magnetic_order": "none"}, "notes_on_the_results": {"notes": ["VASP then ran HSE06 on two of the defect's structures and on the perfect cell, with the atoms held. Those are the states that were stable in r²SCAN or might become so, and the hybrid hasn't tested any other charge. The valence-band top is the perfect cell's highest level, moved by r²SCAN's step from its k-point to the true top, and the gap of 1.4 eV is HSE06's by our DFT code. These values leave out spin–orbit coupling, which narrows the ground state's gap by 0.03 eV.", "The defect is neutral at every Fermi level, with no level found in the gap. No positive state was found to be stable in the gap. No negative state was found to be stable in the gap (though the crossing (0/−1) lies only 0.35 eV inside the conduction band).", "Counting from the valence-band top, the study from r²SCAN+rVV10's energies, in the same gap, has no level in the gap.", "At a charge of 0, it has 3 In at 2.16 Å, where Se had 3 In at 2.64 Å, and lies 0.7 Å off the site."]}, "run_times": {"this_property": ["Our DFT code, r²SCAN single point, 2 runs (6 atoms): 9 s (50 k-points) and 12 s (200 k-points) on 4 vCPUs (AMD EPYC).", "Our DFT code, r²SCAN single point with band energies, 3 runs (6 atoms): from 7 s (96 k-points, bands at 4 k-points) to 22 s (50 k-points, bands at 103 k-points) on 4 vCPUs (AMD EPYC), summing to 37 s.", "Our DFT code, HSE06 single point with band energies (6 atoms, 80 k-points, bands at 5 k-points): 2.5 min on 16 vCPUs (Intel Xeon).", "Our DFT code, r²SCAN DFPT Γ-point phonons, permittivity and Born charges with their ground state (6 atoms, 120 k-points, further k-points of its own for the field's response): 2.1 min on 16 vCPUs (AMD EPYC).", "pydefect, finite-size charge corrections, 17 runs: 2 to 3 s each on 4 vCPUs (Intel Xeon), summing to 35 s.", "Its runs, timed or not, include those on the perfect crystal, and the semilocal search for the defect's structures."]}}